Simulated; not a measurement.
{"formula": "Pt8As", "space_group": "I4/mmm", "property": "electric field gradients and quadrupole couplings", "method": {"name": "r²SCAN", "program": "dft", "known_error": "In our tests on 74 crystals, 83 quadrupole couplings of various elements lay typically 10% from the measured ones, and within 25% four times in five, though small ones can be far off."}, "notes": ["The gradients are for atoms at rest. Vzz is the tensor's principal value of largest size. A coupling is the size of eQVzz/h, for the isotope's tabulated quadrupole moment Q (Stone, IAEA, INDC(NDS)-0833, 2021). A site's number counts its element's sites in the structure's order.", "Spin–orbit coupling is left out, which can move the gradients at and beside Pt. In our tests it moved some heavy elements' by next to nothing, and Bi's in Bi₂Se₃ by over half."], "caution": "Some of these results are doubtful; see the notes after them.", "values": {"sites": {"Pt1": {"Vzz_1e21_V_per_m2": null}, "Pt2": {"Vzz_1e21_V_per_m2": null}, "As": {"Vzz_1e21_V_per_m2": -0.33, "asymmetry": 0.0, "Vzz_axis": "along c", "isotope": "75As", "quadrupole_coupling_size_MHz": 2.49, "highest_NQR_line_MHz": 1.25}}}, "structure": {"cell": {"a": 8.39, "c": 3.936}, "sites": [["Pt", "8h", 0.3345, 0.3345, 0], ["Pt", "8i", 0.3317, 0, 0], ["As", "2a", 0, 0, 0]], "relaxed_in": "r²SCAN", "starting_structure": "a calculated one from the Alexandria database"}, "ground_state": {"method": "r²SCAN", "program": "dft", "energy_above_hull_meV_per_atom": 99, "magnetic_order": "none"}, "notes_on_the_results": {"notes": ["In 10²¹ V/m², Vzz comes out as −4.54 (asymmetry 0.03) at Pt1 and +3.47 (asymmetry 0.00) at Pt2. That isn't given as a value, since it's what is left of large parts that cancel, on which our codes have disagreed.", "By Löwdin's projections, As's p orbital along the axis of Vzz holds 1.06 electrons, and the two across it 1.06 each on average. These counts move charge from anions to cations, so they compare only between sites with like neighbours, and to about 0.03 electron. In our tests an imbalance of under 0.2 electron followed the gradient poorly."]}, "run_times": {"this_property": ["r²SCAN single point with electric field gradients (9 atoms, 3,000 k-points): 17 s on 16 vCPUs (Intel Xeon).", "r²SCAN single point with electric field gradients (9 atoms, 1,440 k-points): 46 s on 4 vCPUs (Intel Xeon).", "r²SCAN single point (9 atoms, 648 k-points): 42 s on 4 vCPUs (Intel Xeon).", "Together these used 10 vCPU-minutes."]}}